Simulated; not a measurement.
{"formula": "La3BiNTe", "space_group": "P2_1/m", "property": "plasma frequency and Fermi velocity", "method": {"name": "r²SCAN+rVV10", "program": "The DFT code and BoltzTraP2 26.3.1", "known_error": "In our tests on 28 metals, its plasma frequencies missed the measured ones by 13% in the median and were mostly too high, most of all in the magnets Fe and FeSn, at 1.7 and 2.6 times the measured."}, "notes": ["BoltzTraP2 interpolated the bands from 396 irreducible k-points. The sums over the Fermi surface are at 300 K, without spin–orbit coupling. The plasma frequency is Drude's, unscreened. All electrons are taken to have one mean free path λ, which isn't calculated. Correlations that make electrons heavier are left out."], "structure": {"cell": {"a": 9.615, "b": 4.395, "c": 9.646, "beta": 99.22}, "sites": [["La", "2e", 0.0984, 0.25, 0.3342], ["La", "2e", 0.5994, 0.25, 0.3296], ["La", "2e", 0.8489, 0.25, 0.9892], ["Bi", "2e", 0.1673, 0.25, 0.7117], ["N", "2e", 0.0819, 0.25, 0.0997], ["Te", "2e", 0.6467, 0.25, 0.6644]], "relaxed_in": "r²SCAN+rVV10", "starting_structure": "a calculated one from the Alexandria database"}, "values": {"plasma_frequency_eV": 2.11, "rms_fermi_velocity_1e5_m_per_s": 3.44, "resistivity_times_mean_free_path_1e-16_ohm_m2": 40.4, "lowest_plasma_frequency_eV": 1.78, "highest_plasma_frequency_eV": 2.41, "resistivity_times_mean_free_path_along_best_axis_1e-16_ohm_m2": 32.1, "resistivity_times_mean_free_path_along_worst_axis_1e-16_ohm_m2": 53.2}, "ground_state": {"method": "r²SCAN+rVV10", "program": "dft", "energy_above_hull_meV_per_atom": 111, "magnetic_order": "none"}, "notes_on_the_results": {"notes": ["The plasma frequency is 2.41 eV along b, 2.08 at 20° from a and 1.78 at 20° from [101], with a root mean square of 2.11. On their own k-mesh, these sums have 0.48 states per eV and atom at the Fermi level.", "The resistivity times λ is 32.1 × 10⁻¹⁶ Ω m² along b, 41.2 at 3° from [10−1] and 53.2 at 3° from [101], with a harmonic mean of 40.4."]}, "run_times": {"this_property": ["r²SCAN+rVV10 single point with band energies, 5 runs (12 atoms, 120 k-points): from 17 s (bands at 56 k-points) to 41 s (bands at 320 k-points) on 16 vCPUs, summing to 2.6 min.", "BoltzTraP2, band interpolation and Boltzmann transport, 3 runs (12 atoms): from 2 s (4 bands, 56 irreducible k-points) to 3 s (3 bands, 150 irreducible k-points) on 4 vCPUs (AMD EPYC), summing to 7 s.", "Together these used 43 vCPU-minutes."]}}